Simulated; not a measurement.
{"material": "amorphous SiO₂/largely crystalline HfO₂ with an oxide layer of 75% Ac and 25% Eu", "family": "dipole layers between amorphous silica and largely crystalline hafnia", "design": {"dopant": "Eu", "codopant": "Ac", "share": 75}, "added_cations_1e14_per_cm2": {"Ac": 5.44, "Eu": 1.81}, "method": "Learned potentials made this structure. NEP89 quenched the two films, and PET-MAD relaxed them, and then, with every mass set to 25 u, melted the middle of the stack at 5000 K, held it at 3200 K for 4.5 ps, cooled it to 1400 K in 9 ps and then to 100 K, and relaxed it. r²SCAN in VASP at 420 eV (PAW, Γ point, dipole correction) then relaxed it for up to 12 steps, towards 0.12 eV/Å. Atoms tagged 0 stayed where the potentials put them, and those tagged 2 moved as one body. A threshold shift is the vacuum step of a blank, which is the same stack with a layer of HfO₂, less this stack's. The learned potential is poor for open 4f shells, so it melted Y in place of Eu, and only the DFT relaxation tells the two apart. There Eu is trivalent, with its 4f electrons held in the core, so their levels are left out of the gap. Our DFT code has no PAW file of Eu, Gd or Yb with 4f in the core, so VASP calculated these cells. The undoped ones are our DFT code's.", "check_against_measurements": "This method missed its check: for six elements, differences between mean shifts were 0.32 V off, where 0.25 was allowed and predicting no change gives 0.44. That supports a large change's direction, and not its size. The other quantities are unchecked. No measured shift was compared for Ac. No measured shift was compared for Eu.", "limits": "There is no silicon channel, gate metal or fixed charge, and the layer was put at the interface by hand. The potentials have no explicit long-range electrostatics. PET-MAD's energies favour large dipoles more than r²SCAN's do, so it probably exaggerates differences between layers. The slab's free faces can set its gap. The melt's height is fixed by an assumed volume for each oxide, which the added thickness mostly repeats.", "note": "This is one small glass. Its step scatters from glass to glass by 0.6 to 1.2 V, depending on the layer, so only the mean of many is a prediction. A state's shares are of its weight inside VASP's PAW spheres, and another division would give other shares.", "zero_of_the_shifts": "The blank only adds HfO₂ to HfO₂, which should shift nothing, yet its vacuum step lies 0.26 ± 0.05 V from that of the stack with no layer, for an unknown cause. So the zero of these shifts is unsure by about that much, and those from the blank were mostly more negative than the measured ones.", "threshold_shift_of_all_cells_V": {"mean": -0.591, "standard_error": 0.068, "cells": 127, "mean_from_the_stack_with_no_layer": -0.326}, "r2SCAN": {"vacuum_step_hafnia_less_silica_eV": -1.231, "slab_gap_eV": 3.614, "highest_filled_state_shares": {"Si": 0.01, "O": 0.97, "Hf": 0.0, "Ac": 0.02, "Eu": 0.0}, "lowest_empty_state_shares": {"Si": 0.0, "O": 0.18, "Hf": 0.79, "Ac": 0.03, "Eu": 0.0}, "threshold_shift_V": -0.309, "largest_force_left_eV_per_angstrom": 0.821, "dopants": {"Ac": {"effective_coordination_number": 5.53, "oxygen_bond_angstrom": 2.519, "share_of_its_oxygens_on_Si": 0.56, "share_of_its_oxygens_on_Hf": 0.48}, "Eu": {"effective_coordination_number": 4.94, "oxygen_bond_angstrom": 2.327, "share_of_its_oxygens_on_Si": 0.9, "share_of_its_oxygens_on_Hf": 0.0}}, "Si_O_Si_bridges": 39, "oxygens_on_one_Si": 18, "O_O_bonds": 0}, "structure_from_the_learned_potentials": {"cell_angstrom": [10.5, 10.5, 30.0], "elements": "Si O Si O O O O Si Si Si O Si Si O O O O O Si O O O Si Si O O Si O O Si Si O Si O O O O O Si O O Si O O O O O Si Si O O O O Si Si O O O O O O Si Si O O O O Si O Si O O O Hf Hf O Hf Hf O Hf Hf O O O O O O O O O Hf Hf Hf O O O O O O O Hf Hf Hf Hf O O O O Hf O O O Hf O O Hf O O O O O Hf O O O O O Hf O O O O Hf O Hf Hf Hf Hf O O O O O Hf Ac O O O Ac Ac O O O Ac O Ac O O O O Ac O Eu Eu", "tags": "11111001000011011001110101010110000100111000010100101100000111001011101122211121121121111122211112121112121211111212221211212212111211111211122111111111111111111111", "positions_angstrom": [[6.51, 5.906, 9.665], [8.074, 10.204, 14.545], [1.057, 3.817, 10.616], [0.412, 5.28, 10.873], [7.239, 0.167, 9.798], [4.228, 0.771, 5.989], [3.615, 0.023, 8.344], [0.193, 6.749, 10.126], [8.544, 1.323, 6.105], [1.654, 8.799, 6.61], [7.317, 7.693, 6.087], [6.32, 3.353, 6.142], [5.196, 3.513, 15.236], [6.738, 4.281, 9.714], [10.498, 6.438, 8.531], [6.862, 6.564, 11.084], [7.998, 8.324, 12.69], [3.289, 8.769, 6.44], [4.272, 9.977, 6.959], [6.463, 2.712, 15.93], [0.863, 9.724, 14.398], [8.427, 7.798, 15.35], [1.027, 1.058, 5.821], [5.692, 3.172, 9.139], [3.034, 5.487, 8.006], [5.464, 1.944, 10.175], [7.544, 6.204, 6.729], [10.375, 2.636, 10.764], [8.376, 9.32, 7.97], [6.21, 0.643, 10.932], [8.264, 6.967, 11.825], [3.107, 3.1, 7.116], [0.102, 6.146, 6.951], [7.594, 2.522, 5.557], [7.888, 10.376, 5.69], [9.251, 7.313, 10.605], [9.104, 5.886, 6.422], [1.35, 9.315, 8.151], [1.227, 0.607, 13.539], [9.807, 0.177, 9.845], [1.274, 7.849, 10.571], [2.081, 4.222, 7.651], [1.308, 1.248, 7.426], [0.946, 4.78, 6.643], [2.177, 1.953, 5.043], [3.115, 5.94, 10.845], [8.712, 1.345, 7.75], [7.551, 8.708, 14.204], [7.343, 9.203, 6.69], [6.665, 4.953, 6.149], [8.821, 5.822, 12.771], [1.139, 9.95, 5.562], [4.926, 10.239, 11.274], [3.752, 5.458, 9.476], [8.544, 0.18, 8.874], [5.803, 9.532, 7.081], [6.145, 2.661, 7.62], [0.892, 7.412, 6.301], [7.179, 6.339, 8.308], [3.756, 1.017, 17.993], [1.444, 3.702, 9.04], [0.276, 1.068, 10.74], [2.012, 0.276, 8.538], [4.918, 3.121, 5.305], [2.215, 3.302, 11.604], [10.025, 1.533, 5.461], [1.769, 0.751, 10.078], [1.973, 8.682, 14.982], [4.279, 3.904, 9.463], [3.613, 2.255, 5.815], [5.017, 6.469, 9.37], [6.035, 8.314, 14.555], [2.034, 9.57, 23.109], [9.04, 7.899, 24.239], [0.301, 5.462, 22.63], [7.33, 2.842, 18.576], [9.08, 2.529, 22.004], [7.471, 0.506, 19.714], [9.05, 4.473, 23.136], [3.687, 5.468, 18.752], [5.407, 7.831, 20.443], [7.291, 6.654, 24.367], [7.225, 3.658, 21.301], [7.288, 1.128, 21.836], [5.538, 1.507, 23.813], [2.062, 9.557, 19.187], [9.455, 7.077, 18.607], [8.696, 4.097, 15.004], [6.799, 0.404, 17.841], [3.775, 8.953, 21.016], [3.781, 0.171, 23.646], [7.282, 0.171, 23.657], [5.538, 7.907, 24.232], [1.994, 7.034, 18.791], [3.802, 3.59, 21.546], [4.622, 8.809, 18.644], [2.058, 4.395, 18.584], [3.793, 9.093, 24.949], [9.148, 1.633, 20.092], [9.041, 1.503, 23.829], [0.295, 0.352, 19.824], [5.469, 2.03, 17.796], [2.945, 8.546, 17.601], [3.801, 5.466, 22.629], [3.679, 6.263, 20.643], [2.04, 1.507, 23.811], [7.494, 6.199, 20.66], [2.029, 7.0, 22.432], [6.837, 4.711, 19.322], [3.844, 1.098, 21.861], [7.081, 8.957, 20.435], [2.045, 1.542, 20.151], [2.038, 2.569, 22.018], [5.551, 4.479, 23.126], [9.076, 9.727, 19.18], [0.28, 0.169, 23.656], [5.531, 6.999, 22.426], [3.79, 6.652, 24.37], [4.07, 3.144, 16.379], [0.286, 9.089, 24.957], [0.502, 0.764, 17.893], [3.658, 0.33, 19.878], [7.28, 9.092, 24.957], [3.755, 6.641, 16.987], [2.05, 4.477, 23.127], [0.291, 6.648, 24.376], [5.004, 3.922, 18.848], [7.306, 5.463, 22.629], [0.296, 3.58, 21.548], [9.111, 1.697, 16.157], [5.627, 6.422, 18.968], [5.539, 9.572, 23.097], [8.408, 3.397, 16.852], [0.237, 8.896, 20.863], [0.4, 5.657, 18.754], [8.973, 7.881, 20.368], [5.51, 2.518, 22.01], [2.037, 7.902, 24.237], [5.504, 1.389, 19.965], [0.312, 6.163, 20.675], [0.272, 1.075, 21.879], [9.043, 6.996, 22.431], [9.034, 9.566, 23.111], [2.0, 7.949, 20.653], [3.325, 8.268, 11.428], [7.526, 5.222, 17.537], [1.205, 7.875, 16.183], [1.551, 4.759, 15.359], [1.64, 2.587, 16.736], [8.562, 1.933, 13.742], [0.138, 0.575, 12.283], [6.883, 1.291, 12.228], [10.088, 4.192, 17.659], [9.396, 9.942, 16.669], [0.82, 1.836, 14.464], [10.017, 5.944, 14.7], [5.366, 5.147, 15.259], [2.699, 0.454, 12.946], [3.163, 9.407, 15.815], [4.699, 3.097, 13.769], [6.29, 7.068, 16.574], [2.539, 7.644, 13.85], [3.867, 2.064, 12.044], [3.248, 5.8, 14.959]]}, "structure_after_r2SCAN": {"cell_angstrom": [10.5, 10.5, 30.0], "elements": "Si O Si O O O O Si Si Si O Si Si O O O O O Si O O O Si Si O O Si O O Si Si O Si O O O O O Si O O Si O O O O O Si Si O O O O Si Si O O O O O O Si Si O O O O Si O Si O O O Hf Hf O Hf Hf O Hf Hf O O O O O O O O O Hf Hf Hf O O O O O O O Hf Hf Hf Hf O O O O Hf O O O Hf O O Hf O O O O O Hf O O O O O Hf O O O O Hf O Hf Hf Hf Hf O O O O O Hf Ac O O O Ac Ac O O O Ac O Ac O O O O Ac O Eu Eu", "tags": "11111001000011011001110101010110000100111000010100101100000111001011101122211121121121111122211112121112121211111212221211212212111211111211122111111111111111111111", "positions_angstrom": [[6.566, 5.751, 9.659], [7.142, 9.993, 14.356], [0.934, 3.784, 10.571], [0.323, 5.247, 10.814], [7.449, 0.234, 10.061], [4.228, 0.771, 5.989], [3.615, 0.023, 8.344], [0.29, 6.778, 10.11], [8.544, 1.323, 6.105], [1.654, 8.799, 6.61], [7.317, 7.693, 6.087], [6.32, 3.353, 6.142], [4.282, 3.102, 15.242], [6.724, 4.121, 9.674], [10.498, 6.438, 8.531], [7.163, 6.281, 11.024], [7.689, 8.315, 12.522], [3.289, 8.769, 6.44], [4.272, 9.977, 6.959], [5.544, 2.252, 15.842], [0.476, 9.067, 13.878], [7.414, 7.568, 15.162], [1.027, 1.058, 5.821], [5.623, 3.071, 9.105], [3.034, 5.487, 8.006], [5.32, 1.678, 9.85], [7.544, 6.204, 6.729], [10.268, 2.582, 10.625], [8.376, 9.32, 7.97], [6.027, 0.538, 10.812], [8.391, 7.002, 11.826], [3.107, 3.1, 7.116], [0.102, 6.146, 6.951], [7.594, 2.522, 5.557], [7.888, 10.376, 5.69], [9.442, 7.492, 10.703], [9.104, 5.886, 6.422], [1.35, 9.315, 8.151], [0.981, 0.04, 13.377], [9.951, 0.128, 9.612], [1.527, 7.725, 10.424], [2.081, 4.222, 7.651], [1.308, 1.248, 7.426], [0.946, 4.78, 6.643], [2.177, 1.953, 5.043], [3.085, 5.608, 10.969], [8.712, 1.345, 7.75], [6.814, 8.478, 13.88], [7.343, 9.203, 6.69], [6.665, 4.953, 6.149], [9.033, 6.041, 12.925], [1.139, 9.95, 5.562], [4.848, 9.989, 11.045], [3.723, 5.353, 9.531], [8.544, 0.18, 8.874], [5.803, 9.532, 7.081], [6.145, 2.661, 7.62], [0.892, 7.412, 6.301], [7.179, 6.339, 8.308], [3.006, 0.54, 17.812], [1.468, 3.672, 9.046], [0.257, 1.037, 10.627], [2.012, 0.276, 8.538], [4.918, 3.121, 5.305], [1.949, 3.253, 11.757], [10.025, 1.533, 5.461], [1.815, 0.851, 10.07], [1.334, 7.975, 14.725], [4.222, 3.79, 9.443], [3.613, 2.255, 5.815], [5.041, 6.309, 9.557], [5.283, 7.94, 13.744], [1.187, 8.862, 22.874], [8.193, 7.191, 24.004], [-0.546, 4.754, 22.396], [6.632, 2.488, 18.302], [8.211, 1.843, 21.788], [6.63, -0.277, 19.633], [8.202, 3.764, 22.901], [2.904, 4.721, 18.357], [4.508, 7.117, 20.18], [6.443, 5.946, 24.132], [6.424, 2.94, 21.174], [6.435, 0.399, 21.642], [4.691, 0.798, 23.578], [1.217, 8.886, 18.997], [8.59, 6.309, 18.485], [7.86, 3.614, 14.636], [6.122, -0.045, 17.716], [2.932, 8.25, 20.82], [2.934, -0.537, 23.411], [6.435, -0.538, 23.422], [4.69, 7.199, 23.997], [1.098, 6.341, 18.573], [2.943, 2.85, 21.397], [3.701, 8.241, 18.463], [1.219, 3.727, 18.508], [2.945, 8.385, 24.714], [8.27, 0.893, 19.92], [8.193, 0.794, 23.594], [-0.526, -0.373, 19.642], [4.719, 1.571, 17.781], [2.053, 7.802, 17.363], [2.953, 4.757, 22.394], [2.87, 5.558, 20.358], [1.192, 0.798, 23.576], [6.596, 5.551, 20.452], [1.182, 6.292, 22.197], [6.099, 4.312, 18.912], [3.01, 0.356, 21.614], [6.202, 8.23, 20.26], [1.199, 0.831, 19.946], [1.189, 1.848, 21.79], [4.704, 3.771, 22.891], [8.229, 8.99, 19.063], [-0.568, -0.54, 23.421], [4.684, 6.291, 22.192], [2.943, 5.944, 24.135], [3.31, 3.005, 16.613], [-0.561, 8.38, 24.722], [-0.389, 0.111, 17.763], [2.828, -0.356, 19.604], [6.432, 8.384, 24.722], [2.804, 5.989, 16.756], [1.202, 3.768, 22.892], [-0.556, 5.94, 24.141], [4.317, 3.351, 18.931], [6.458, 4.755, 22.394], [-0.557, 2.862, 21.32], [8.503, 1.337, 15.917], [4.761, 5.872, 18.593], [4.692, 8.864, 22.862], [7.535, 2.96, 16.471], [-0.576, 8.162, 20.677], [-0.394, 4.95, 18.634], [8.148, 7.18, 20.191], [4.673, 1.84, 21.775], [1.189, 7.194, 24.002], [4.719, 0.741, 19.79], [-0.54, 5.473, 20.516], [-0.563, 0.356, 21.67], [8.196, 6.288, 22.196], [8.187, 8.858, 22.876], [1.188, 7.254, 20.427], [3.466, 7.996, 11.76], [6.604, 4.815, 17.048], [0.333, 7.501, 15.954], [0.694, 4.197, 15.043], [0.778, 2.0, 16.657], [8.204, 1.537, 13.483], [-0.01, 0.426, 12.095], [6.183, 1.396, 12.189], [9.236, 3.761, 17.29], [8.262, 9.559, 16.574], [0.581, 1.125, 14.466], [9.192, 5.618, 15.121], [4.433, 4.688, 14.836], [2.485, -0.051, 12.799], [2.559, 8.603, 15.615], [3.578, 2.531, 13.881], [5.122, 6.624, 16.01], [1.952, 6.889, 13.691], [3.604, 1.626, 11.866], [2.262, 4.628, 13.698]]}, "run_times": ["melt and quench of 2 cells with the learned potential PET-MAD, 64 runs (164 atoms): 3,180 to 7,196 s each on 4 vCPUs (AMD EPYC).", "r²SCAN relaxation in VASP, 128 runs (164 atoms): 1,221 to 12,076 s each on 16 vCPUs (AMD EPYC, Intel Xeon).", "HSE06 single point in VASP, 4 runs (164 atoms): 1,514 to 2,201 s each on 16 vCPUs (AMD EPYC)."]}